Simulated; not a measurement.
{"formula": "MgSiO3", "space_group": "C2/c", "property": "relaxed structure and formation energy", "method": {"name": "r²SCAN", "program": "dft", "known_error": "On oxides and halides in our tests, it missed measured formation enthalpies by 0.07 eV per atom and volumes by 1% on average. Its competing phases and elements may have used any of our builds. Put on one zero, their energies agreed within 0.13 meV per atom in nine of ten, but about one magnetic run in fifty ended in another state."}, "notes": ["A learned potential took the relaxation's first steps, and DFT finished it. No distortion of lower symmetry was looked for, except any that an order of spins or orbitals brings, so the crystal may be unstable against one.", "The hull is built from a list of measured and predicted phases of these elements, in the same method. Most of those were relaxed by a learned potential and then loosely by DFT, which in a few left the potential's cell as it was.", "A label such as Mg1 counts that element's sites, in the structure's order.", "The formation energy is relative to hcp Mg, diamond Si and O₂ molecules.", "The gap in r²SCAN is typically 20 to 30% too narrow, by our tests."], "caution": "Some of these results are doubtful; see the notes after them.", "values": {"formation_energy_eV_per_atom": -3.062, "energy_above_hull_meV_per_atom": 7, "cohesive_energy_eV_per_atom": 6.04, "band_gap_eV": 5.49, "gap_is_direct": false, "least_direct_gap_eV": 5.64, "density_g_per_cm3": 3.1, "volume_Å3_per_atom": 10.76, "magnetic_order": "none", "dimensions_of_bonding": 3, "is_polar": false, "nearest_neighbours_Å": {"Si–O": 1.59, "Mg–O": 2.01}, "neighbours": {"Mg1": "6 O (2 at 2.01, 2 at 2.06 and 2 at 2.19 Å) [MgO₆ octahedron, angles 81 to 97°]", "Mg2": "6 O (2 at 2.04, 2 at 2.05 and 2 at 2.30 Å)", "Si": "4 O at 1.59 to 1.67 Å [SiO₄ tetrahedron, angles 100 to 119°]", "O1": "1 Si at 1.61 Å and 3 Mg (1 at 2.05, 1 at 2.06 and 1 at 2.19 Å)", "O2": "1 Si at 1.59 Å and 2 Mg at 2.01 and 2.04 Å", "O3": "2 Si at 1.65 and 1.67 Å (137° apart) and 1 Mg at 2.30 Å"}, "shortest_distances_of_other_pairs_Å": {"Mg–Si": 2.83, "Mg–Mg": 3.02, "Si–Si": 3.09}, "lowest_mixture_of_other_formulas": [{"formula": "Mg2SiO4", "space_group": "Pnma", "share_of_atoms": 0.7, "formation_energy_eV_per_atom": -3.079, "structure_is_from": "the Materials Project"}, {"formula": "SiO2", "space_group": "P3_221", "share_of_atoms": 0.3, "formation_energy_eV_per_atom": -3.021, "structure_is_from": "the Materials Project"}], "energy_above_that_mixture_meV_per_atom": 0}, "measured": ["Measured on MgSiO3 (enstatite, Pbca): band gap 8.8 eV (300 K, normal-incidence specular reflectance).", "Measured on MgSiO3 (enstatite (orthorhombic pyroxene), Pbca): density 3.198 g/cm³ (single crystal, 298 K).", "Measured on MgSiO3 (phase not stated): density 3.192 g/cm³ (298 K, monoclinic crystals).", "Measured on MgSiO3 (enstatite (orthorhombic), Pbca): formation enthalpy -1545.6 kJ/mol (298.15 K).", "Measured on MgSiO3 (enstatite, Pbca): formation enthalpy -1547.8 kJ/mol (298 K).", "Measured on MgSiO3 (phase not stated): formation enthalpy -370.2 kcal/mol (298 K).", "Measured on MgSiO3 (Pbca): volume 10.41 Å³/atom (diffraction).", "Measured on MgSiO3 (Pbca): volume 10.42 Å³/atom (diffraction)."], "structure": {"cell": {"a": 10.064, "b": 8.719, "c": 5.309, "beta": 112.5}, "sites": [["Mg", "4e", 0, 0.0976, 0.25], ["Mg", "4e", 0, 0.7378, 0.25], ["Si", "8f", 0.2081, 0.4097, 0.2039], ["O", "8f", 0.1183, 0.0931, 0.6647], ["O", "8f", 0.1222, 0.2521, 0.1579], ["O", "8f", 0.1513, 0.4709, 0.8827]], "relaxed_in": "r²SCAN", "before_relaxation": {"source": "a calculated one from the Materials Project", "space_group": "C2/c", "cell": {"a": 10.071, "b": 8.717, "c": 5.307, "beta": 112.56}, "sites": [["Mg", "4e", 0, 0.0983, 0.25], ["Mg", "4e", 0, 0.7383, 0.25], ["Si", "8f", 0.2081, 0.41, 0.2027], ["O", "8f", 0.1183, 0.0927, 0.665], ["O", "8f", 0.122, 0.2525, 0.1585], ["O", "8f", 0.1515, 0.4697, 0.8804]]}}, "notes_on_the_results": {"notes": ["Through its 6 O, Mg1 shares edges with 5 Mg, and corners with 6 Si. Through its 6 O, Mg2 shares edges with 3 Mg and 2 Si, and corners with 4 Si. Through its 4 O, Si shares an edge with 1 Mg, and corners with 5 Mg and 2 Si (Si–O–Si 137°).", "The crystal lies 7 meV per atom above another structure of this formula, a measured one (COD 1548551) in space group P2_1/c. That structure has a formation energy of −3.069 eV per atom and 10.4 Å³ per atom, and is listed with 40 atoms in its primitive cell. On its own mesh of k-points, that structure's gap is 5.7 eV in r²SCAN.", "No moments survive from a start with parallel spins.", "The band gap is indirect, from the zone-boundary point k = (1, 0, 0) to Γ. The least direct gap lies at Γ. Here k is in the reciprocal axes of the conventional cell."]}, "run_times": {"relaxation_and_ground_state": ["r²SCAN single point, 2 runs (20 atoms): 15 s (45 k-points, spin-polarised) and 19 s (175 k-points) on 4 vCPUs (Intel Xeon 6975P-C).", "r²SCAN relaxation (20 atoms, 45 k-points, 5 steps): 8 s on 4 vCPUs (AMD EPYC 9R45).", "r²SCAN single point with band energies, 2 runs (20 atoms, 45 k-points): 9 s (bands at 10 k-points) and 15 s (bands at 79 k-points) on 4 vCPUs (Intel Xeon).", "Together these used 4.4 vCPU-minutes."]}}